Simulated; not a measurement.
{"formula": "YAg2Al2", "space_group": "P4/nmm", "property": "relaxed structure and formation energy", "method": {"name": "r²SCAN", "program": "dft", "known_error": "On alloys and other crystals with few anions or none in our tests, it missed measured formation enthalpies by 0.05 eV per atom and volumes by 1.5% on average. Its competing phases and elements may have used any of our builds. Put on one zero, their energies agreed within 0.13 meV per atom in nine of ten, but about one magnetic run in fifty ended in another state."}, "notes": ["A learned potential took the relaxation's first steps, and DFT finished it. No distortion of lower symmetry was looked for, except any that an order of spins or orbitals brings, so the crystal may be unstable against one.", "The hull is built from a list of measured and predicted phases of these elements, in the same method. Most of those were relaxed by a learned potential and then loosely by DFT, which in a few left the potential's cell as it was.", "In our tests the cohesive energies of 22 transition metals missed by 0.4 eV per atom on average, and a compound carries its elements' errors in proportion.", "The states at the Fermi level are averaged over about 0.1 eV.", "A label such as Ag1 counts that element's sites, in the structure's order.", "The formation energy is relative to hcp Y (ferromagnetic in r²SCAN, unlike the real metal; the moments lower that metal by about 40 meV per Y atom), fcc Ag and fcc Al.", "Our list of phases has no other structure of this formula, so none was compared."], "structure": {"origin_choice": 2, "cell": {"a": 4.262, "c": 10.892}, "sites": [["Y", "2c", 0.25, 0.25, 0.2517], ["Ag", "2a", 0.75, 0.25, 0], ["Ag", "2c", 0.25, 0.25, 0.6358], ["Al", "2b", 0.75, 0.25, 0.5], ["Al", "2c", 0.25, 0.25, 0.8637]], "relaxed_in": "r²SCAN", "before_relaxation": {"source": "a calculated one from the Alexandria database", "space_group": "P4/nmm", "origin_choice": 2, "cell": {"a": 4.261, "c": 11.113}, "sites": [["Y", "2c", 0.25, 0.25, 0.2517], ["Ag", "2a", 0.75, 0.25, 0], ["Ag", "2c", 0.25, 0.25, 0.6375], ["Al", "2b", 0.75, 0.25, 0.5], ["Al", "2c", 0.25, 0.25, 0.8627]]}}, "values": {"formation_energy_eV_per_atom": -0.344, "energy_above_hull_meV_per_atom": 53, "cohesive_energy_eV_per_atom": 3.75, "band_gap_eV": 0.0, "states_at_fermi_level_per_eV_per_atom": 0.46, "unenhanced_sommerfeld_coefficient_mJ_per_K2_per_mol_of_atoms": 1.08, "density_g_per_cm3": 6.02, "volume_Å3_per_atom": 19.78, "magnetic_order": "none", "dimensions_of_bonding": 3, "is_polar": false, "nearest_neighbours_Å": {"Ag–Al": 2.48, "Y–Ag": 3.25}, "neighbours": {"Y": "8 Ag (4 at 3.25 and 4 at 3.47 Å) and 8 Al (4 at 3.27 and 4 at 3.44 Å)", "Ag1": "4 Al at 2.60 Å, 4 Ag at 3.01 Å and 4 Y at 3.47 Å [distorted cuboctahedron]", "Ag2": "5 Al (1 at 2.48 and 4 at 2.59 Å) and 4 Y at 3.25 Å", "Al1": "4 Ag at 2.59 Å, 4 Al at 3.01 Å and 4 Y at 3.44 Å [distorted cuboctahedron]", "Al2": "5 Ag (1 at 2.48 and 4 at 2.60 Å) and 4 Y at 3.27 Å"}, "lowest_mixture_of_other_formulas": [{"formula": "Y2Ag5Al5", "space_group": "Pmmm", "share_of_atoms": 0.457, "formation_energy_eV_per_atom": -0.354, "structure_is_from": "OQMD"}, {"formula": "Y2Ag4Al3", "space_group": "C2/m", "share_of_atoms": 0.429, "formation_energy_eV_per_atom": -0.415, "structure_is_from": "our own calculations"}, {"formula": "Y3Ag2Al7", "space_group": "R-3m", "share_of_atoms": 0.114, "formation_energy_eV_per_atom": -0.5, "structure_is_by_analogy": true}], "energy_above_that_mixture_meV_per_atom": 53}, "notes_on_the_results": {"notes": ["No lower state came from starting with parallel or opposed spins."]}, "run_times": {"relaxation_and_ground_state": ["The learned potential PET-MAD, first guess at the structure, which DFT may not use (10 atoms): 9 s on 4 vCPUs (AMD EPYC).", "r²SCAN single point, 8 runs (10 atoms): from 8 s (192 k-points, light settings) to 18 s (192 k-points, spin-polarised, light settings) on 4 vCPUs (AMD EPYC), summing to 99 s.", "r²SCAN single point, 4 runs (20 atoms, spin-polarised, light settings): from 11 s (98 k-points) to 16 s (96 k-points) on 16 vCPUs (AMD EPYC), summing to 50 s.", "r²SCAN relaxation (10 atoms, 196 k-points, 5 steps): 9 s on 16 vCPUs (AMD EPYC).", "r²SCAN single point with band energies (10 atoms, 256 k-points, bands at 130 k-points): 8 s on 16 vCPUs (AMD EPYC).", "Together these used 25 vCPU-minutes."]}}